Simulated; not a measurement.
{"formula": "FeSeS", "space_group": "P2_1/c", "property": "relaxed structure and formation energy", "method": {"name": "r²SCAN", "program": "dft", "known_error": "On compounds other than oxides and halides in our tests, it missed measured formation enthalpies by 0.06 eV per atom and volumes by 1.6% on average. Its competing phases and elements may have used any of our builds. Put on one zero, their energies agreed within 0.13 meV per atom in nine of ten, but about one magnetic run in fifty ended in another state."}, "notes": ["A learned potential took the relaxation's first steps, and DFT finished it. No distortion of lower symmetry was looked for, except any that an order of spins or orbitals brings, so the crystal may be unstable against one.", "The hull is built from a list of measured and predicted phases of these elements, in the same method. Most of those were relaxed by a learned potential and then loosely by DFT, which in a few left the potential's cell as it was.", "In our tests the cohesive energies of 22 transition metals missed by 0.4 eV per atom on average, and a compound carries its elements' errors in proportion.", "Our list of phases has no other structure of this formula, so none was compared."], "structure": {"cell": {"a": 5.785, "b": 5.581, "c": 5.777, "beta": 105.93}, "sites": [["Fe", "4e", 0.2378, 0.0094, 0.2445], ["Se", "4e", 0.3505, 0.627, 0.148], ["S", "4e", 0.1416, 0.1267, 0.856]], "relaxed_in": "r²SCAN", "before_relaxation": {"source": "a calculated one from the Alexandria database", "space_group": "P2_1/c", "cell": {"a": 5.806, "b": 5.596, "c": 5.796, "beta": 105.95}, "sites": [["Fe", "4e", 0.2368, 0.0105, 0.2443], ["Se", "4e", 0.3531, 0.6293, 0.1458], ["S", "4e", 0.139, 0.1296, 0.8589]]}}, "values": {"formation_energy_eV_per_atom": -0.393, "energy_above_hull_meV_per_atom": 27, "cohesive_energy_eV_per_atom": 3.78, "band_gap_eV": 1.04, "gap_is_direct": false, "least_direct_gap_eV": 1.31, "density_g_per_cm3": 6.18, "volume_Å3_per_atom": 14.95, "magnetic_order": "none", "dimensions_of_bonding": 3, "is_polar": false, "nearest_neighbours_Å": {"Fe–S": 2.24, "Fe–Se": 2.34}, "neighbours": {"Fe": "3 S (1 at 2.24, 1 at 2.25 and 1 at 2.26 Å) and 3 Se (1 at 2.34, 1 at 2.37 and 1 at 2.38 Å) [FeS₃Se₃ octahedron, angles 81 to 98°]", "Se": "3 Fe (1 at 2.34, 1 at 2.37 and 1 at 2.38 Å) and 1 S at 2.39 Å", "S": "3 Fe (1 at 2.24, 1 at 2.25 and 1 at 2.26 Å) and 1 Se at 2.39 Å"}, "shortest_distances_of_other_pairs_Å": {"Fe–Fe": 3.36}, "lowest_mixture_of_other_formulas": [{"formula": "FeS2", "space_group": "Pnnm", "share_of_atoms": 0.5, "formation_energy_eV_per_atom": -0.518, "structure_is_from": "the Materials Project"}, {"formula": "Fe4Se5", "space_group": "P4/n", "share_of_atoms": 0.375, "formation_energy_eV_per_atom": -0.429, "structure_is_from": "our own calculations"}, {"formula": "Se", "share_of_atoms": 0.125}], "energy_above_that_mixture_meV_per_atom": 27}, "notes_on_the_results": {"notes": ["Through its 3 S, Fe shares an edge with 1 Fe, and corners with 4 Fe (Fe–S–Fe 122°). That count leaves out Se.", "The formation energy is relative to ferromagnetic bcc Fe, trigonal Se and orthorhombic S₈.", "The FeS₂ in the mixture lies 11 meV per atom below its usual form, which is in space group Pa-3 (COD 7700358).", "The relaxed crystal is itself among the listed phases, one from Alexandria.", "This is the lowest state found from six collinear starts. With the two compared states relaxed and with the full k-points, the best magnetic state is antiferromagnetic, with moments of up to 3.2 μB, and lies 192 meV per Fe higher.", "The band gap is indirect, from a point near k = (0.38, 0, −0.38) to the zone-boundary point k = (0.5, 0.5, −0.5). The least direct gap lies at a point near k = (0.43, 0.3, −0.05). Here k is in the reciprocal axes of the conventional cell.", "At its size, the gap in r²SCAN is typically 20 to 40% too narrow, by our tests, and can be under half the real one."]}, "run_times": {"relaxation_and_ground_state": ["The learned potential PET-OMat, first guess at the structure, which DFT may not use (12 atoms): 8 s on 4 vCPUs (Intel Xeon).", "r²SCAN single point, 3 runs (12 atoms): from 7 s (36 k-points, light settings) to 22 s (240 k-points) on 4 vCPUs (AMD EPYC), summing to 49 s.", "r²SCAN single point, 7 runs (spin-polarised): from 10 s (12 atoms, 150 k-points, light settings) to 55 s (12 atoms, 448 k-points) on 16 vCPUs, summing to 2.1 min.", "r²SCAN relaxation (12 atoms, 48 k-points, 6 steps): 16 s on 4 vCPUs (AMD EPYC).", "r²SCAN relaxation (12 atoms, 180 k-points, spin-polarised, 7 steps): 38 s on 16 vCPUs (AMD EPYC).", "r²SCAN single point with band energies (12 atoms, 48 k-points, bands at 128 k-points): 10 s on 16 vCPUs (AMD EPYC).", "r²SCAN single point with band energies, 2 runs (12 atoms, 48 k-points): 9 s (bands at 15 k-points) and 18 s (bands at 74 k-points) on 4 vCPUs (AMD EPYC).", "Together these used 53 vCPU-minutes."]}}